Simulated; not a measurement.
{"series": "TiBr* → Ti* + Br* on C54-TiSi₂(111)", "what_changes": "the layer that covers the face", "about": "These values are gathered from the members' own records, and the series may have further members that aren't given here. A pair of members is compared in the methods that have both. The methods disagree on it if two put it in opposite orders, each by more than any stated margin, and it's otherwise too close to tell if one is within that margin. Signs are counted likewise. A percentage is null where the mean size is within the margin. Agreement between methods doesn't show that they're right.", "quantities": [{"quantity": "the top above the reactants, in eV", "methods_and_checks": ["Plane-wave PAW DFT. rev-vdW-DF2 made the structures and vibrations, from starts that learned potentials proposed, and r²SCAN+rVV10, optB88-vdW and RPBE are single points on those structures. optB88-vdW is close kin to rev-vdW-DF2, so their agreement shows little. RPBE has no dispersion, so it binds large fragments too weakly, to the slab and to each other. A star marks what is adsorbed. Energies are electronic, with no zero-point energy unless they say so. PET-MAD ran with D3 dispersion. A covered cell keeps its whole layer, and no barrier to getting through that is counted. Against 15 barriers of small molecules on Ru, Rh, Ir and NiAl, derived from measurements (three are those of functionals that match molecular beams, one of them RPBE), the mean absolute error was 0.41 eV (46% of the mean size) in rev-vdW-DF2, 0.50 (55%) in r²SCAN+rVV10, 0.35 (39%) in optB88-vdW and 0.16 (18%) in RPBE. On average rev-vdW-DF2 put the 7 from the gas 0.56 eV (77%) too low, the 5 splittings on the surface 0.29 eV (31%) too low and the 3 recombinations 0.28 eV (22%) too high. In rev-vdW-DF2, 29 differences between them of over 0.2 eV (0.87 on average) were 58% off, and 86% had the right sign. So rev-vdW-DF2 missed our pass mark (0.2 eV and 25%, with differences under 50% off and 85% right in sign). RPBE met it. Trends between faces are barely tested. No measured case had a halogen, a precursor or a large ligand, or was on Mo or a silicide. That check is of clean faces. Among spectators only two values were checked, water's binding among O on Ru and CO's barrier to burning among O on Rh (with 0.44 of a layer, against the measured 0.5), and the mean absolute error was 0.18 eV (20% of the mean size) in rev-vdW-DF2, 0.33 (37%) in r²SCAN+rVV10, 0.18 (21%) in optB88-vdW and 0.27 (30%) in RPBE. These are too few for a pass."], "members": [{"member": "none", "rev-vdW-DF2": 0.97, "r²SCAN+rVV10": 0.94, "optB88-vdW": 0.99, "RPBE": 0.97}, {"member": "Si*, 12 in the cell, or 8.8 a nm²", "rev-vdW-DF2": 1.0, "r²SCAN+rVV10": 1.03, "optB88-vdW": 1.03, "RPBE": 1.01}], "agreement": {"margin": 0.05, "all methods but RPBE": {"on_each_member's_sign": {"agree": 2, "disagree": 0}, "on_each_pair's_order": {"agree": 0, "disagree": 0, "too_close_to_tell": 1}}, "all methods": {"on_each_member's_sign": {"agree": 2, "disagree": 0}, "on_each_pair's_order": {"agree": 0, "disagree": 0, "too_close_to_tell": 1}}, "r²SCAN+rVV10 against rev-vdW-DF2": {"on_each_member's_sign": {"agree": 2, "disagree": 0}, "on_each_pair's_order": {"agree": 0, "disagree": 0, "too_close_to_tell": 1}, "mean_difference": 0.0, "mean_absolute_difference_as_percent_of_the_mean_size": 3.0, "mean_absolute_difference_in_changes_between_members_as_percent_of_their_mean_size": null}, "optB88-vdW against rev-vdW-DF2": {"on_each_member's_sign": {"agree": 2, "disagree": 0}, "on_each_pair's_order": {"agree": 0, "disagree": 0, "too_close_to_tell": 1}, "mean_difference": 0.025, "mean_absolute_difference_as_percent_of_the_mean_size": 2.5, "mean_absolute_difference_in_changes_between_members_as_percent_of_their_mean_size": null}, "RPBE against rev-vdW-DF2": {"on_each_member's_sign": {"agree": 2, "disagree": 0}, "on_each_pair's_order": {"agree": 0, "disagree": 0, "too_close_to_tell": 1}, "mean_difference": 0.005, "mean_absolute_difference_as_percent_of_the_mean_size": 0.5, "mean_absolute_difference_in_changes_between_members_as_percent_of_their_mean_size": null}}}]}